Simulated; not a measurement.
{"formula": "Cs2MgNiBr6", "space_group": "R-3m", "property": "orbital make-up of the electronic states", "method": {"name": "r²SCAN+U+rVV10 (U = 2.4 eV on Ni), with Löwdin's projections of the states", "program": "our DFT code", "known_error": "In our tests on eleven compounds of Cr to Ni, VASP's U, which acts on other orbitals than our DFT code's, gave the d states 1 to 9 points more of the valence edge, in one made the lowest empty state another band's, and moved the d states' centre up by up to 0.4 eV and the anion's p down by up to 0.6 in the five where those were compared, while another choice of orbitals often changes a share by 10 to 60% of itself."}, "notes": ["Our DFT code projects the states on free atoms' orbitals, made orthogonal by Löwdin's method, and our own script averages over energy, so counts and shares are approximate.", "A shell's centre is the mean energy of the middle 80% of its filled states, over all its element's atoms, and its marks are the means around their 10% and 90% points. Its count includes its share of the bonds, so a formally empty shell has one too.", "Energies are from the valence-band top, and states are counted down to −12 eV, or −17 for Cs 5p and Br 4p. A shell may have gaps between its marks, so its centre is a mean and needn't be a level. Weight in a distant band can pull a mark far out, and the centre too.", "The U lowers the filled states of the shell that it acts on and raises the empty ones, so these figures depend on its size.", "The shares of the highest filled and the lowest empty state are means over any states that are degenerate with them. Those within 0.3 eV can differ, since a flatter band nearby can outweigh that state.", "The rest of the states lies in shells that aren't named, such as most elements' outer s, or in no orbital, as between the atoms. Most metals' empty p shells aren't projected on, so their neighbours' counts and shares take in part of that weight.", "The empty d shell of Cs isn't projected on, so the other atoms' shares take in part of that weight.", "These states are calculated without spin–orbit coupling, which would split Br 4p and Cs 5p.", "The remaining notes are on the crystal's structure and ground state.", "In our tests on five chlorides and bromides, the gap in r²SCAN with a U was up to 1.5 eV too narrow.", "r²SCAN+U+rVV10 can choose the wrong magnetic order, or give one to a crystal that really has none."], "structure": {"cell": {"a": 7.497, "c": 37.094}, "sites": [["Cs", "6c", 0, 0, 0.1254], ["Cs", "6c", 0, 0, 0.291], ["Mg", "6c", 0, 0, 0.4139], ["Ni", "3a", 0, 0, 0], ["Ni", "3b", 0, 0, 0.5], ["Br", "18h", 0.1593, 0.8407, 0.4586], ["Br", "18h", 0.1626, 0.8374, 0.0402]], "relaxed_in": "r²SCAN+U+rVV10 (U = 2.4 eV on Ni)", "starting_structure": "a calculated one from the Alexandria database"}, "values": {"filled_shells": {"Cs 5p": {"electrons_per_atom": 6.0, "centre_eV": -6.55, "lower_mark_eV": -6.6, "upper_mark_eV": -6.4}, "Ni 3d": {"electrons_per_atom": 8.3, "centre_eV": -3.53, "lower_mark_eV": -5.2, "upper_mark_eV": -1.5}, "Br 4p": {"electrons_per_atom": 5.7, "centre_eV": -1.45, "lower_mark_eV": -3.4, "upper_mark_eV": -0.4}}, "shares_within_0.3_eV_of_the_valence_band_top_percent": {"Br 4p": 97, "Ni 3d": 3, "the rest": 1}, "shares_within_0.3_eV_of_the_conduction_band_bottom_percent": {"Ni 3d": 80, "Br 4p": 15, "the rest": 5}, "shares_of_the_highest_filled_state_percent": {"Br 4p": 98, "Ni 3d": 1}, "shares_of_the_lowest_empty_state_percent": {"Ni 3d": 81, "Br 4p": 12, "the rest": 8}}, "ground_state": {"method": "r²SCAN+U+rVV10", "program": "our DFT code", "energy_above_hull_meV_per_atom": 27, "magnetic_order": "antiferromagnetic"}, "notes_on_the_results": {"notes": ["The highest energy at which Cs 5p holds most of the states is −6.42 eV, and the next band begins 0.90 eV above that."]}, "run_times": {"this_property": ["Our DFT code, r²SCAN+U+rVV10 single point with density of states (40 atoms, 36 k-points, 200-point k-mesh for the density of states, spin-polarised): 5.1 min on 16 vCPUs (Intel Xeon)."]}}